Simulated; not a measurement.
{"formula": "Bi2SiO5", "space_group": "C2/c", "property": "dielectric response", "method": {"name": "r²SCAN perturbation theory, at 0 K", "program": "dft", "known_error": "In our tests of r²SCAN on salts of Pb or Bi, without spin–orbit coupling, the static permittivity was typically 17% from the measured one and up to 68% (12 crystals), and no electronic permittivity under 10 was compared with a measurement."}, "notes": ["The indices and the reflectance, at normal incidence, hold well below the gap and above the vibrations, and the polarisability is by Clausius and Mossotti's relation. A single permittivity is a mean over directions, and the single index and the reflectance follow from the mean electronic permittivity. The principal indices are listed lowest first, and the birefringence is their spread.", "Tensors have x along a and y in the plane of a and b, and a Born tensor is that of the atom at its site's listed position, with a row for each direction of the field. An element's sites are numbered in the structure's order.", "The listed frequencies are harmonic, at Γ and transverse, with each degenerate set given once. Stability away from Γ wasn't calculated.", "The remaining notes are on the crystal's structure and ground state.", "With spin–orbit coupling a gap in r²SCAN is usually too narrow, so it needn't be nearer the real one than the gap without."], "caution": "The crystal's structure or ground state is in some doubt; see the notes after the results.", "structure": {"cell": {"a": 14.447, "b": 6.884, "c": 11.095, "beta": 121.52}, "sites": [["Bi", "8f", 0.0471, 0.2461, 0.4877], ["Bi", "8f", 0.1474, 0.109, 0.8406], ["Si", "8f", 0.1802, 0.4176, 0.3211], ["O", "8f", 0.0208, 0.0788, 0.9004], ["O", "8f", 0.0987, 0.5223, 0.1707], ["O", "8f", 0.1269, 0.2117, 0.3286], ["O", "8f", 0.1932, 0.4461, 0.9505], ["O", "8f", 0.1998, 0.1151, 0.6569]], "relaxed_in": "r²SCAN", "starting_structure": "a calculated one from the Alexandria database"}, "values": {"static_permittivity": 36.1, "electronic_permittivity": 4.58, "ionic_permittivity": 31.6, "refractive_index": 2.14, "principal_refractive_indices": [2.091, 2.139, 2.189], "birefringence": 0.099, "reflectance_below_the_gap": 0.132, "electronic_polarisability_Å3_per_formula_unit": 15.3, "static_permittivity_tensor": [[18.5, 0, -5.0], [0, 45.9, 0], [-5.0, 0, 44.0]], "electronic_permittivity_tensor": [[4.41, 0, -0.12], [0, 4.57, 0], [-0.12, 0, 4.76]], "born_charges_e": [{"site": "Bi1", "mean": 4.5, "tensor": [[3.76, 0.07, -0.63], [-0.17, 4.83, 0.26], [-0.4, 0.24, 4.9]]}, {"site": "Bi2", "mean": 4.47, "tensor": [[4.18, 0.6, 0.12], [0.53, 4.33, 0.21], [0.07, 0.09, 4.91]]}, {"site": "Si", "mean": 3.66, "tensor": [[3.95, 0.4, 0.47], [0.01, 3.65, 0.02], [0.03, -0.11, 3.39]]}, {"site": "O1", "mean": -2.68, "tensor": [[-3.33, 0.49, 0.79], [0.38, -2.21, 0.22], [0.72, 0.46, -2.51]]}, {"site": "O2", "mean": -2.54, "tensor": [[-1.34, -0.24, -0.45], [-0.21, -2.96, 0.8], [-0.38, 0.49, -3.32]]}, {"site": "O3", "mean": -2.56, "tensor": [[-2.18, -0.56, 0.43], [-0.43, -3.65, 0.13], [0.47, 0.17, -1.84]]}, {"site": "O4", "mean": -2.44, "tensor": [[-1.59, -0.03, -0.65], [0, -2.65, 0.2], [-0.37, 0.28, -3.09]]}, {"site": "O5", "mean": -2.41, "tensor": [[-3.46, 0.4, -0.08], [0.55, -1.33, 0.41], [-0.14, 0.44, -2.43]]}], "infrared_active_frequencies_cm-1": [38, 47, 51, 53, 66, 80, 97, 115, 116, 125, 137, 139, 147, 158, 159, 168, 192, 196, 203, 217, 254, 261, 287, 299, 314, 340, 366, 399, 421, 433, 440, 473, 481, 497, 509, 522, 525, 843, 857, 861, 869, 882, 889, 896, 900], "permittivity_that_each_adds": [0.85, 3.89, 6.63, 0.0, 1.03, 0.56, 0.0, 1.62, 0.56, 3.96, 0.03, 2.52, 0.04, 0.68, 0.9, 2.56, 2.58, 0.08, 0.07, 0.18, 0.29, 0.47, 0.04, 0.12, 0.03, 0.01, 0.13, 0.04, 0.51, 0.11, 0.07, 0.11, 0.0, 0.08, 0.02, 0.07, 0.01, 0.06, 0.02, 0.04, 0.11, 0.12, 0.0, 0.13, 0.23], "other_optical_frequencies_cm-1": [61, 61, 62, 69, 84, 85, 96, 100, 105, 105, 107, 115, 126, 131, 141, 147, 152, 178, 197, 197, 212, 217, 221, 237, 279, 280, 323, 351, 360, 364, 371, 375, 451, 462, 469, 484, 495, 499, 516, 547, 851, 853, 861, 865, 879, 898, 904, 941], "highest_polar_longitudinal_frequency_cm-1": 985}, "measured": ["Measured on Bi2SiO5 (orthorhombic, Cmc21): static permittivity 30."], "ground_state": {"method": "r²SCAN", "program": "dft", "energy_above_hull_meV_per_atom": 49, "magnetic_order": "none"}, "notes_on_the_results": {"notes": ["Of the 31.6 that the ions add to the mean permittivity, 6.63 comes from the vibration at 51 cm⁻¹ (kinetic energy 81% Bi and 17% O), 3.96 from that at 125 cm⁻¹ (63% O and 31% Bi) and 3.89 from that at 47 cm⁻¹ (86% Bi and 10% O). The lowest vibration that adds 0.1 or more is at 38 cm⁻¹ (81% Bi and 18% O), and adds 0.85. The polar vibrations' mean frequency, weighted by what each adds and taken over inverse squares, is 72 cm⁻¹.", "The lowest optical vibration's kinetic energy is 81% Bi and 18% O, and the highest one's 57% O and 42% Si.", "The structure's symmetry forbids piezoelectricity.", "The remaining notes are on the crystal's structure and ground state.", "The crystal's relaxation moved far from the starting structure.", "Another structure of this formula, one from the Materials Project in space group Cmc2_1, lies 38 meV per atom below the crystal.", "Without spin–orbit coupling, a wide gap in r²SCAN of an oxide of Bi is typically within about 10% of the measured edge of absorption."]}, "run_times": {"this_property": ["r²SCAN DFPT Γ-point phonons, permittivity and Born charges with their ground state (32 atoms, 24 k-points, further k-points of its own for the field's response): 2.0 min on 16 vCPUs (Intel Xeon).", "r²SCAN DFPT Γ-point phonons with their ground state (32 atoms, 72 k-points): 2.7 min on 16 vCPUs (Intel Xeon).", "Together these used 76 vCPU-minutes."]}}